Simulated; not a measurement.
{"formula": "LaTiO2N", "space_group": "I2_12_12_1", "property": "spin–orbit splittings at the band edges", "method": {"name": "r²SCAN with spin–orbit coupling", "program": "dft", "known_error": "In our tests on 11 semiconductors with no atom heavier than tellurium, r²SCAN's split-off energies were typically 5% under the measured ones (in Carrier and Wei, arXiv:cond-mat/0403409), while its gaps are usually too narrow, and its spin splittings have had only one test against measurement (Sakano et al., arXiv:1205.3005)."}, "notes": ["The bands, and so the gap, were made self-consistent with spin–orbit coupling, with no atom moved.", "Coordinates of k are in the reciprocal axes of the conventional cell.", "The remaining notes are on the crystal's structure and ground state.", "The gap in r²SCAN is typically 20 to 30% too narrow, by our tests."], "values": {"r²SCAN_gap_without_the_coupling_eV": 1.6, "r²SCAN_gap_with_the_coupling_eV": 1.59, "valence_top_at": "near k = (0, 0, 0.5)", "conduction_bottom_at": "near k = (0, 0.02, 0)", "valence_spin_splitting_meV": 14, "conduction_spin_splitting_meV": 6, "conduction_spin_splitting_coefficient_α_eV_Å": 0.14}, "structure": {"cell": {"a": 5.614, "b": 5.629, "c": 7.778}, "sites": [["La", "4b", 0.25, 0.0072, 0], ["Ti", "4a", 0.7302, 0, 0.25], ["O", "4b", 0.25, 0.5727, 0], ["O", "4c", 0, 0.25, 0.2062], ["N", "4c", 0, 0.25, 0.7849]], "relaxed_in": "r²SCAN", "starting_structure": "a calculated one from the Materials Project"}, "ground_state": {"method": "r²SCAN", "program": "dft", "energy_above_hull_meV_per_atom": 0, "magnetic_order": "none"}, "notes_on_the_results": {"notes": ["Without the coupling, the conduction edge at Γ has three levels within 148 meV. With it, the second pair of levels there lies 66 meV higher than the first, and the third 152 meV higher. The closest fit to one threefold level has a split-off energy of 30 meV. That doesn't count as a value, since they may be unrelated f levels of La.", "Without the coupling, the valence edge isn't a threefold level that lies clear of the other bands, so it gets no split-off energy.", "Spins at the valence edge: the band's two branches lie 14 meV apart, with their spins along [0 0 1]. The edge is a valley away from the k-points at which time reversal makes them meet, so it has no linear coefficient.", "Spins at the conduction edge: the band's two branches lie 6.3 meV apart. The edge lies 0.023 Å⁻¹ from Γ, where time reversal makes them meet, and 1.3 meV lower than the band there. Near Γ they part by 2αk, with a linear coefficient α of 0.14 eV Å along [0 1 0], 0.10 along [1 0 0], and next to nothing at right angles to both. The spins point towards the point or away from it, in a radial pattern. Their component along any one axis makes up at most 66% of their squared length, with each direction of k weighted by its splitting squared. Rashba's pattern makes up 0% of the spins' squared length, with the same weights."]}, "run_times": {"this_property": ["r²SCAN+SOC single point with band energies (10 atoms, 4×4×4 k-mesh, with a search for the band edges over many further k-points): 17 s on 16 vCPUs (AMD EPYC)."]}}